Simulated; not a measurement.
{"formula": "ZrPd14Au", "space_group": "P4/mmm", "property": "orbital make-up of the electronic states", "method": {"name": "r²SCAN, with Löwdin's projections of the states", "program": "our DFT code", "known_error": "In our tests on 61 crystals, our DFT code and VASP agreed within 0.05 eV on a centre and 1 point on a share nine times in ten, but another choice of orbitals often changes a share by 10 to 60% of itself, and typically moves a centre by 0.1 eV, or by 0.3 for an early metal's d and 0.7 for a metal's p."}, "notes": ["Our DFT code projects the states on free atoms' orbitals, made orthogonal by Löwdin's method, and our own script averages over energy, so counts and shares are approximate.", "A shell's centre is the mean energy of the middle 80% of its filled states, over all its element's atoms, and its marks are the means around their 10% and 90% points. Its count includes its share of the bonds, so a formally empty shell has one too.", "Energies are from the Fermi level, and states are counted down to −12 eV, or −17 for Zr 4d. A shell may have gaps between its marks, so its centre is a mean and needn't be a level. Weight in a distant band can pull a mark far out, and the centre too.", "Densities of states are of both spins, and are converged to about 5%, except beside narrow peaks and in dips. Those at the Fermi level are averaged over about 0.1 eV, so beside a steep edge they take in its tail.", "The rest of the states lies in shells that aren't named, such as most elements' outer s, or in no orbital, as between the atoms. Most metals' empty p shells aren't projected on, so their neighbours' counts and shares take in part of that weight.", "These states are calculated without spin–orbit coupling, which would split Au 5d."], "values": {"filled_shells": {"Zr 4d": {"electrons_per_atom": 2.7, "centre_eV": -3.22, "lower_mark_eV": -5.0, "upper_mark_eV": -0.9}, "Pd 4d": {"electrons_per_atom": 9.3, "centre_eV": -2.49, "lower_mark_eV": -4.5, "upper_mark_eV": -0.5}, "Au 5d": {"electrons_per_atom": 9.7, "centre_eV": -4.18, "lower_mark_eV": -5.4, "upper_mark_eV": -1.4}}, "states_at_the_fermi_level_per_eV_per_atom": 1.08, "mean_states_per_eV_per_atom_in_ranges_from_the_fermi_level": {"−1.5 to 0 eV": 1.72, "−0.3 to 0 eV": 1.69, "0 to 0.3 eV": 0.63, "0 to 1.5 eV": 0.4}, "shares_at_the_fermi_level_percent": {"Pd 4d": 90, "Au 5d": 1, "Zr 4d": 1, "the rest": 8}, "states_at_the_fermi_level_per_eV_per_atom_of_its_element": {"Zr 4d": 0.14, "Pd 4d": 1.11, "Au 5d": 0.18}}, "structure": {"cell": {"a": 5.593, "c": 7.856}, "sites": [["Zr", "1a", 0, 0, 0], ["Pd", "1b", 0, 0, 0.5], ["Pd", "1d", 0.5, 0.5, 0.5], ["Pd", "2e", 0, 0.5, 0.5], ["Pd", "2f", 0, 0.5, 0], ["Pd", "8r", 0.2479, 0.2479, 0.2506], ["Au", "1c", 0.5, 0.5, 0]], "relaxed_in": "r²SCAN", "starting_structure": "a calculated one from the Alexandria database"}, "ground_state": {"method": "r²SCAN", "program": "our DFT code", "energy_above_hull_meV_per_atom": 16, "magnetic_order": "none"}, "notes_on_the_results": {"notes": ["Within 1.5 eV of the Fermi level the density of states, per eV and atom and averaged over about 0.1 eV, is highest (2.04) at −0.40 eV. Within 1.5 eV of the Fermi level it is lowest (0.24) at the upper end of that range."]}, "run_times": {"this_property": ["Our DFT code, r²SCAN single point with density of states (16 atoms, 245 k-points, 1,296-point k-mesh for the density of states): 84 s on 16 vCPUs (Intel Xeon)."]}}